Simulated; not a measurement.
{"formula": "Ti3MoSn2", "space_group": "Cmmm", "property": "Bader charges", "method": {"name": "r²SCAN, with Bader's analysis of the density", "program": "our DFT code", "known_error": "In our tests on over 100 crystals, our DFT code's and VASP's mean charges of an element differed by 0.01 e in the median, and by about 0.3 e at most, in perchlorates, where our DFT code's match a calculation with all the electrons."}, "notes": ["Sites are numbered by element in the order of the structure's list, and are given only where an element's atoms differ by 0.05 e or more.", "A Bader charge is not an oxidation state: in a salt it's usually smaller, and in an alloy it also counts how the atoms share the space.", "Our own script averages the atoms' charges, and gives any maximum of the density on a bond between two like atoms of a non-metal or metalloid to those atoms.", "Electrons between the atoms, as in an electride, count as an atom's unless the density has a maximum there.", "The values leave out spin–orbit coupling."], "caution": "The crystal's structure or ground state is in some doubt; see the notes after the results.", "values": {"mean_charges_e": {"Ti": 1.03, "Mo": -0.84, "Sn": -1.13}, "charges_of_unlike_sites_e": {"Ti1": 1.1, "Ti2": 1.0}, "mean_basin_volumes_Å3": {"Ti": 11.9, "Mo": 21.9, "Sn": 24.5}}, "structure": {"cell": {"a": 4.382, "b": 13.074, "c": 3.718}, "sites": [["Ti", "2a", 0, 0, 0], ["Ti", "4i", 0, 0.3338, 0], ["Mo", "2c", 0.5, 0, 0.5], ["Sn", "4j", 0, 0.1571, 0.5]], "relaxed_in": "r²SCAN", "starting_structure": "a calculated one from the Alexandria database"}, "ground_state": {"method": "r²SCAN", "program": "our DFT code", "energy_above_hull_meV_per_atom": 62, "magnetic_order": "antiferromagnetic"}, "notes_on_the_results": {"notes": ["The remaining notes are on the crystal's structure and ground state.", "DFT often gives a metal weak moments that the real one lacks, so this one's may not be real."]}, "run_times": {"this_property": ["Our DFT code, r²SCAN single point with Bader charges (12 atoms, 432 k-points, spin-polarised): 31 s on 16 vCPUs (AMD EPYC)."]}}